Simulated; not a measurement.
{"material": "amorphous Hf₈₁Si₁₀Zr₉ oxide", "family": "amorphous high-κ oxides", "design": {"base": "Hf", "second": "Si", "second_percent": 10, "third": "Zr", "third_percent": 9, "fourth": null, "fourth_percent": 0, "nitrogen": 0}, "nominal_atomic_percent": {"Hf": 27.0, "O": 66.67, "Si": 3.33, "Zr": 3.0}, "method": "One cell of this glass, which learned potentials quenched from the melt and DFT then relaxed. One cell's values scatter about the glass's. Springs kept the hot anions from pairing. So fast a quench leaves more disorder than a real glass has, and the composition may really crystallise or unmix. VASP then calculated the cells in r²SCAN+rVV10 at one k-point, without spin. A cell counts as relaxed if no force is over 0.15 eV/Å. A learned potential proposes how the ions follow a strain or a field, and directions in which it slides are pinned. That can leave one cell's modulus a fifth too high. The moduli are Voigt's averages, an upper bound. Neighbours are counted within 1.32 times the cation's usual distance to its three nearest anions, and their means are over the cations. The mean bond length averages each kind of bond's median. The formation energy is from the elements' crystals and molecules, whose runs had their own cutoff and k-meshes, with no correction. The electrons' responses are plain r²SCAN's. The spectrum is of independent electrons on a finer mesh, with the empty bands raised by HSE06's shift. Tauc's line is fitted where α is 30,000 to 200,000 per cm, and no gap is given where it ends well below the cells' lowest transitions. The index is at 633 nm, from ε∞ in a finite field, with that spectrum's dispersion.", "check_against_measurements": {"summary": "Against measurements on dense films and bulk glasses of oxides and oxynitrides, this method's mean error, and its root-mean-square error in a change, were: density 1% low and 5% (45 cases); Young's modulus 18% low and 21% (29 cases); index 1% high and 3% (34 cases); dielectric constant κ 3% low and 37% (76 cases); Tauc gap 13% low and 23% (31 cases, and 1 with no value). Over amorphous materials of all sorts, they were 1% high and 2% for 50 bond lengths, and 1% high and 13% for 53 coordination numbers. No formation energy or thermal conductivity was compared.", "properties": {"density": {"bar": "met", "least_change_taken_as_resolved": "12%"}, "Young's modulus": {"bar": "missed, with an error in a change of 21% (23% among films), against a bar of 11% and 64% for predicting no change", "least_change_taken_as_resolved": "26%"}, "refractive index": {"bar": "missed, with an error in a change of 4.1% among films, against a bar of 3.5% and 19% for predicting no change", "least_change_taken_as_resolved": "7%"}, "dielectric constant κ": {"bar": "missed, with an error in a change of 37% (45% among films), against a bar of 15% and 90% for predicting no change", "least_change_taken_as_resolved": "57%"}, "Tauc gap": {"bar": "missed, with an error in a change of 23%, against a bar of 9% and 39% for predicting no change", "least_change_taken_as_resolved": "26%"}, "mean bond length": {"bar": "missed, with an error in a change of 2.7% among films, against a bar of 2% and 22% for predicting no change", "least_change_taken_as_resolved": "4%"}, "mean coordination number": {"bar": "missed, with an error in a change of 13% (15% among films), against a bar of 10% and 69% for predicting no change", "least_change_taken_as_resolved": "17%"}}}, "atoms_in_the_cell": {"Hf": 27, "O": 66, "Si": 3, "Zr": 3}, "density_g_per_cm3": 8.575, "youngs_modulus_gpa": 170.201, "mean_coordination": 6.242, "mean_bond_length_angstrom": 2.093, "formation_energy_ev_per_atom": -3.658, "static_dielectric_constant": 16.644, "refractive_index": 2.062, "tauc_gap_ev": 5.429, "bulk_modulus_gpa": 159.651, "shear_modulus_gpa": 64.357, "electronic_dielectric_constant": 4.133, "hse06_gap_between_levels_at_gamma_ev": 5.371, "failures": [], "structure_from_the_learned_potential": {"cubic_cell_side_angstrom": 10.677, "positions_angstrom": {"Hf": [[0.175, 8.871, 7.419], [8.532, 5.264, 2.065], [6.898, 7.626, 9.826], [10.132, 2.658, 7.067], [3.466, 8.182, 9.654], [1.196, 5.58, 8.678], [4.417, 8.854, 1.933], [2.974, 3.425, 6.794], [6.278, 7.285, 4.242], [8.108, 0.111, 9.193], [4.644, 0.806, 10.095], [2.222, 10.026, 4.585], [6.195, 2.511, 7.587], [6.348, 3.353, 3.686], [5.555, 9.104, 7.01], [2.482, 2.342, 3.367], [8.124, 10.569, 5.208], [2.076, 3.143, 0.049], [5.019, 0.853, 4.831], [9.857, 8.114, 3.876], [0.858, 5.039, 4.61], [7.368, 10.407, 1.965], [10.12, 8.712, 0.139], [2.683, 0.299, 7.644], [5.966, 5.903, 7.309], [3.738, 5.373, 3.11], [9.084, 5.764, 6.657]], "O": [[10.151, 6.506, 5.052], [8.503, 1.008, 0.353], [8.002, 6.54, 8.32], [9.941, 4.334, 8.345], [1.082, 4.906, 10.658], [6.775, 3.235, 9.584], [8.433, 3.639, 3.605], [0.54, 3.124, 3.951], [6.878, 0.895, 3.655], [0.254, 2.177, 10.649], [1.95, 6.256, 3.364], [1.53, 4.911, 6.62], [9.371, 1.611, 5.136], [4.635, 2.372, 3.242], [8.07, 6.823, 3.253], [7.375, 6.287, 5.779], [2.336, 1.486, 1.435], [6.356, 8.824, 2.605], [5.59, 5.157, 4.03], [9.844, 9.67, 8.916], [6.718, 9.047, 5.229], [4.187, 2.724, 10.614], [10.644, 6.912, 7.534], [1.056, 8.571, 4.154], [2.86, 4.132, 4.643], [8.686, 1.495, 7.836], [8.788, 9.807, 3.402], [2.849, 6.571, 8.792], [2.436, 3.934, 2.016], [4.8, 4.272, 7.259], [9.648, 1.805, 2.379], [9.456, 9.192, 5.888], [8.986, 3.719, 0.548], [6.436, 0.461, 6.427], [8.076, 9.146, 0.232], [1.34, 0.712, 3.642], [10.435, 5.257, 2.562], [10.37, 7.805, 1.914], [5.28, 7.586, 8.412], [0.645, 10.155, 0.646], [4.308, 9.951, 8.658], [5.692, 0.202, 1.007], [1.319, 2.033, 7.194], [6.687, 4.129, 1.771], [5.105, 7.287, 6.018], [6.106, 5.628, 9.553], [4.166, 1.84, 7.806], [2.365, 3.832, 8.792], [7.484, 4.229, 7.385], [0.4, 7.189, 10.12], [5.977, 2.657, 5.522], [9.833, 4.106, 5.747], [3.944, 10.054, 6.092], [1.91, 9.209, 8.567], [3.986, 10.236, 3.452], [3.329, 10.012, 0.442], [7.177, 9.18, 8.398], [2.376, 1.029, 9.661], [3.196, 1.672, 5.331], [5.251, 8.178, 0.176], [6.306, 0.948, 9.025], [1.274, 10.222, 6.372], [4.415, 7.339, 3.28], [4.262, 5.474, 1.209], [2.738, 7.679, 0.948], [8.174, 6.246, 0.289]], "Si": [[9.68, 2.566, 3.822], [1.981, 0.282, 0.424], [9.561, 2.209, 0.795]], "Zr": [[8.16, 4.662, 9.456], [1.178, 6.362, 1.38], [5.422, 4.273, 0.228]]}}, "structure_relaxed_by_dft": {"cubic_cell_side_angstrom": 10.647, "positions_angstrom": {"Hf": [[0.178, 8.842, 7.397], [8.51, 5.255, 2.057], [6.882, 7.612, 9.794], [10.111, 2.648, 7.031], [3.456, 8.152, 9.622], [1.184, 5.564, 8.654], [4.404, 8.834, 1.918], [2.974, 3.414, 6.772], [6.251, 7.278, 4.222], [8.081, 0.112, 9.168], [4.616, 0.797, 10.072], [2.21, 9.99, 4.569], [6.179, 2.499, 7.57], [6.341, 3.324, 3.678], [5.53, 9.083, 6.998], [2.48, 2.334, 3.35], [8.098, 10.544, 5.211], [2.077, 3.136, 0.038], [5.006, 0.836, 4.817], [9.812, 8.089, 3.86], [0.863, 5.034, 4.598], [7.352, 10.381, 1.958], [10.084, 8.662, 0.131], [2.674, 0.305, 7.612], [5.945, 5.89, 7.287], [3.742, 5.36, 3.11], [9.052, 5.757, 6.628]], "O": [[10.136, 6.502, 5.045], [8.466, 1.008, 0.358], [7.983, 6.532, 8.295], [9.919, 4.31, 8.315], [1.059, 4.878, 10.628], [6.767, 3.22, 9.551], [8.416, 3.63, 3.593], [0.557, 3.111, 3.954], [6.859, 0.915, 3.65], [0.262, 2.145, 10.619], [1.954, 6.241, 3.355], [1.517, 4.884, 6.607], [9.352, 1.605, 5.129], [4.62, 2.37, 3.234], [8.05, 6.81, 3.248], [7.355, 6.314, 5.769], [2.339, 1.482, 1.428], [6.344, 8.792, 2.591], [5.597, 5.146, 4.022], [9.815, 9.636, 8.89], [6.658, 9.057, 5.197], [4.178, 2.715, 10.58], [10.614, 6.886, 7.513], [1.047, 8.544, 4.119], [2.864, 4.128, 4.636], [8.664, 1.483, 7.8], [8.751, 9.787, 3.401], [2.85, 6.543, 8.75], [2.425, 3.933, 2.01], [4.79, 4.256, 7.25], [9.628, 1.796, 2.381], [9.408, 9.152, 5.882], [8.964, 3.707, 0.55], [6.41, 0.471, 6.43], [8.045, 9.126, 0.227], [1.332, 0.71, 3.621], [10.41, 5.225, 2.573], [10.336, 7.765, 1.903], [5.26, 7.56, 8.39], [0.62, 10.115, 0.658], [4.298, 9.919, 8.635], [5.659, 0.191, 1.022], [1.322, 2.024, 7.183], [6.672, 4.138, 1.77], [5.076, 7.272, 6.002], [6.097, 5.61, 9.522], [4.158, 1.827, 7.785], [2.366, 3.82, 8.768], [7.463, 4.233, 7.355], [0.412, 7.158, 10.073], [5.957, 2.656, 5.513], [9.801, 4.099, 5.715], [3.92, 10.02, 6.073], [1.904, 9.177, 8.532], [3.976, 10.214, 3.439], [3.301, 9.974, 0.438], [7.155, 9.153, 8.364], [2.367, 1.02, 9.631], [3.185, 1.667, 5.326], [5.239, 8.165, 0.169], [6.284, 0.941, 9.016], [1.254, 10.202, 6.344], [4.399, 7.321, 3.272], [4.245, 5.456, 1.196], [2.738, 7.65, 0.945], [8.17, 6.246, 0.284]], "Si": [[9.666, 2.563, 3.821], [1.952, 0.279, 0.425], [9.536, 2.195, 0.797]], "Zr": [[8.149, 4.651, 9.423], [1.183, 6.331, 1.384], [5.41, 4.259, 0.221]]}}, "run_times": ["melt and quench on the learned potential PET-MAD-S 1.6 (with VASP's single points, to correct its pressure), 6 runs (99 to 102 atoms): 3,829 to 8,338 s each on 4 vCPUs (AMD EPYC, Intel Xeon).", "r²SCAN+rVV10 relaxation in VASP, 6 runs (99 to 102 atoms): 359 to 936 s each on 16 vCPUs (AMD EPYC, Intel Xeon).", "r²SCAN response to a field in VASP, 4 runs (99 to 102 atoms): 1,202 to 1,828 s each on 16 vCPUs (AMD EPYC).", "r²SCAN+rVV10 force constants in VASP, 4 runs (99 to 102 atoms): 517 to 1,114 s each on 16 vCPUs (AMD EPYC, Intel Xeon).", "r²SCAN+rVV10 elastic constants in VASP, 5 runs (99 to 102 atoms): 779 to 1,365 s each on 16 vCPUs (AMD EPYC, Intel Xeon).", "HSE06 levels in VASP, 4 runs (99 to 102 atoms): 232 to 307 s each on 16 vCPUs (AMD EPYC, Intel Xeon).", "r²SCAN optical spectrum in VASP, 4 runs (99 to 102 atoms): 457 to 744 s each on 16 vCPUs (Intel Xeon).", "r²SCAN+rVV10 elastic constants in VASP, with no result: 1,584 s on 16 vCPUs (AMD EPYC)."]}